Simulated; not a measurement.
{"series": "C atoms through sheets with two chalcogen vacancies, one in each face and as close as they can be", "what_changes": "the sheet", "about": "These values are gathered from the members' own records, and the series may have further members that aren't given here. A pair of members is compared in the methods that have both. The methods disagree on it if two put it in opposite orders, each by more than any stated margin, and it's otherwise too close to tell if one is within that margin. Signs are counted likewise. A percentage is null where the mean size is within the margin. Agreement between methods doesn't show that they're right.", "quantities": [{"quantity": "the barrier for one neutral atom to pass through, from where it lands on the upper face (0 where it falls into the opening; a low one can hide a deep trap, as it leaves out the energy to get away), in eV", "methods_and_checks": ["Plane-wave PAW DFT in VASP 6.6.1, on a neutral, free-standing sheet. r²SCAN+rVV10 (in TaS₂ and NbS₂, rev-vdW-DF2) relaxed the minima and paths, which the learned potential PET-MAD-S 1.6 proposed, and the other functionals are single points at its structures. Energies are static, with no zero-point terms. This kind missed its only measured barrier: r²SCAN+rVV10 gives 4.2 eV for H through flat graphene, four times the 1.0 eV that one lab infers for it (Sun et al., arXiv:1912.09220), perhaps of another process. H's binding to graphene is within 3% of a value inferred from its lifetime on graphite, and Si's bond in graphene's vacancy within 4% of its imaged length. Six of seven observed sites or moments are right. The exception is H on h-BN, which is seen on B in a thin film, and here rests unbonded. Nothing is checked for the chalcogenides, or for a barrier at a defect. The search can miss a lower path or minimum. Two random cases that were searched again, harder and from another seed, gave the same within 1 meV, which is too few to say how often. The cell's size is still untested for atoms. The other functionals are at the main one's lattice constant, so part of their spread is strain. In graphene and h-BN, RPBE gains about 0.8 eV for each Å by which the sheet's bonds lengthen in all, which can be most of a low barrier, and rev-vdW-DF2 a third of that. "], "members": [{"member": "monolayer 1H-MoS₂", "note": "In r²SCAN+rVV10 the top lies 7.5 eV under the free atom, so the barrier and any rate are only those of moving between two bound sites, and not of getting free.", "r²SCAN+rVV10": 0.45, "HSE06+D3(BJ)": 0.39, "rev-vdW-DF2": 0.49, "RPBE+D3(0)": 0.51}, {"member": "monolayer 1H-WSe₂", "note": "In r²SCAN+rVV10 the top lies 7.9 eV under the free atom, so the barrier and any rate are only those of moving between two bound sites, and not of getting free.", "r²SCAN+rVV10": 0.29, "HSE06+D3(BJ)": 0.28, "rev-vdW-DF2": 0.35, "RPBE+D3(0)": 0.37}, {"member": "monolayer 1H-WS₂", "note": "In r²SCAN+rVV10 the top lies 7.5 eV under the free atom, so the barrier and any rate are only those of moving between two bound sites, and not of getting free. In r²SCAN+rVV10 the opening holds the atom 6.2 eV more tightly than the perfect sheet's face does, so getting away costs more than passing.", "r²SCAN+rVV10": 0.51, "HSE06+D3(BJ)": 0.49, "rev-vdW-DF2": 0.57, "RPBE+D3(0)": 0.58}], "agreement": {"margin": 0.1, "all methods": {"on_each_member's_sign": {"agree": 3, "disagree": 0}, "on_each_pair's_order": {"agree": 2, "disagree": 0, "too_close_to_tell": 1}}, "HSE06+D3(BJ) against r²SCAN+rVV10": {"on_each_member's_sign": {"agree": 3, "disagree": 0}, "on_each_pair's_order": {"agree": 2, "disagree": 0, "too_close_to_tell": 1}, "mean_difference": -0.03, "mean_absolute_difference_as_percent_of_the_mean_size": 7.2, "mean_absolute_difference_in_changes_between_members_as_percent_of_their_mean_size": 22.7}, "rev-vdW-DF2 against r²SCAN+rVV10": {"on_each_member's_sign": {"agree": 3, "disagree": 0}, "on_each_pair's_order": {"agree": 2, "disagree": 0, "too_close_to_tell": 1}, "mean_difference": 0.0533, "mean_absolute_difference_as_percent_of_the_mean_size": 12.8, "mean_absolute_difference_in_changes_between_members_as_percent_of_their_mean_size": 9.1}, "RPBE+D3(0) against r²SCAN+rVV10": {"on_each_member's_sign": {"agree": 3, "disagree": 0}, "on_each_pair's_order": {"agree": 2, "disagree": 0, "too_close_to_tell": 1}, "mean_difference": 0.07, "mean_absolute_difference_as_percent_of_the_mean_size": 16.8, "mean_absolute_difference_in_changes_between_members_as_percent_of_their_mean_size": 9.1}}}, {"quantity": "the atom's binding energy in the deepest minimum that was found at the opening with the sheet's atoms in their places, from the free atom (positive where it binds), in eV", "methods_and_checks": ["Plane-wave PAW DFT in VASP 6.6.1, on a neutral, free-standing sheet. r²SCAN+rVV10 (in TaS₂ and NbS₂, rev-vdW-DF2) relaxed the minima and paths, which the learned potential PET-MAD-S 1.6 proposed, and the other functionals are single points at its structures. Energies are static, with no zero-point terms. This kind missed its only measured barrier: r²SCAN+rVV10 gives 4.2 eV for H through flat graphene, four times the 1.0 eV that one lab infers for it (Sun et al., arXiv:1912.09220), perhaps of another process. H's binding to graphene is within 3% of a value inferred from its lifetime on graphite, and Si's bond in graphene's vacancy within 4% of its imaged length. Six of seven observed sites or moments are right. The exception is H on h-BN, which is seen on B in a thin film, and here rests unbonded. Nothing is checked for the chalcogenides, or for a barrier at a defect. The search can miss a lower path or minimum. Two random cases that were searched again, harder and from another seed, gave the same within 1 meV, which is too few to say how often. The cell's size is still untested for atoms. The other functionals are at the main one's lattice constant, so part of their spread is strain. In graphene and h-BN, RPBE gains about 0.8 eV for each Å by which the sheet's bonds lengthen in all, which can be most of a low barrier, and rev-vdW-DF2 a third of that. "], "members": [{"member": "monolayer 1H-MoS₂", "r²SCAN+rVV10": 8.0, "HSE06+D3(BJ)": 8.38, "rev-vdW-DF2": 8.02, "RPBE+D3(0)": 7.71}, {"member": "monolayer 1H-WSe₂", "r²SCAN+rVV10": 8.23, "HSE06+D3(BJ)": 8.54, "rev-vdW-DF2": 8.17, "RPBE+D3(0)": 7.87}, {"member": "monolayer 1H-WS₂", "r²SCAN+rVV10": 7.99, "HSE06+D3(BJ)": 8.32, "rev-vdW-DF2": 7.98, "RPBE+D3(0)": 7.72}], "agreement": {"margin": 0.1, "all methods": {"on_each_member's_sign": {"agree": 3, "disagree": 0}, "on_each_pair's_order": {"agree": 2, "disagree": 0, "too_close_to_tell": 1}}, "HSE06+D3(BJ) against r²SCAN+rVV10": {"on_each_member's_sign": {"agree": 3, "disagree": 0}, "on_each_pair's_order": {"agree": 2, "disagree": 0, "too_close_to_tell": 1}, "mean_difference": 0.34, "mean_absolute_difference_as_percent_of_the_mean_size": 4.2, "mean_absolute_difference_in_changes_between_members_as_percent_of_their_mean_size": 29.2}, "rev-vdW-DF2 against r²SCAN+rVV10": {"on_each_member's_sign": {"agree": 3, "disagree": 0}, "on_each_pair's_order": {"agree": 2, "disagree": 0, "too_close_to_tell": 1}, "mean_difference": -0.0167, "mean_absolute_difference_as_percent_of_the_mean_size": 0.4, "mean_absolute_difference_in_changes_between_members_as_percent_of_their_mean_size": 33.3}, "RPBE+D3(0) against r²SCAN+rVV10": {"on_each_member's_sign": {"agree": 3, "disagree": 0}, "on_each_pair's_order": {"agree": 2, "disagree": 0, "too_close_to_tell": 1}, "mean_difference": -0.307, "mean_absolute_difference_as_percent_of_the_mean_size": 3.8, "mean_absolute_difference_in_changes_between_members_as_percent_of_their_mean_size": 37.5}}}]}